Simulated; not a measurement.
{"property": "capture of carriers at a defect's level", "host": "4H-SiC", "formula": "SiC", "space_group": "P6_3mc", "defect": "P on a site of Si next to S on a site of C", "symbol": "P_Si–S_C", "level": "(+3/+2)", "lies_on": "the hexagonal site of C and the quasi-cubic site of Si", "series": ["Capture at the levels of P_Si–S_C in 4H-SiC", "Capture at the (+3/+2) level of P_Si in 4H-SiC, alone and with a neighbouring defect", "Capture at the (+3/+2) level of S_C in 4H-SiC, alone and with a neighbouring defect"], "method": "Every value is calculated by DFT, and not measured, in our plane-wave PAW DFT code. Each is under its method's name: the screened hybrid HSE06; DD-r²SCAN, which is r²SCAN with a share of 1/ε∞ = 0.151 of unscreened exact exchange; the middle-range hybrid HISS; or plain r²SCAN, whose gap is too narrow. The cell has 160 sites, on r²SCAN's lattice, with a shifted 2×2×2 k-mesh and smooth cutoffs centred on 390 eV (HSE06, DD-r²SCAN, HISS and r²SCAN). Each charge's start came from a search of many sites, shapes and spins in r²SCAN and HSE06, on an earlier build. HSE06 relaxed those starts. To find two states that a downhill path joins, one charge's structure is then given the other charge and relaxed. Each method relaxed both states at those spins, and followed each along the line through the minima, with closed shells kept unpolarised. Lower electronic states were searched for at both minima's structures, and not at the other points. The points take a looser SCF tolerance than the default, which moved a test's energy by under 0.2 meV. Where the carrier leaves its orbital on the defect, the difference of the two curves is extended as a straight line. Levels have Kumagai and Oba's correction (Phys. Rev. B 89, 195205), and count from that method's own band edges. The ions beyond the cell are added, as a second vibration that a point charge displaces, to the relaxation energies, Huang–Rhys factors, light, barriers and cross-sections. Cross-sections follow Alkauskas, Yan and Van de Walle (Phys. Rev. B 90, 075202), on each method's anharmonic curves. All take HSE06's electron–phonon coupling with the bands within 26 meV of the edge, uncorrected for the cell's charge, and a point charge's Sommerfeld factor at HSE06's harmonic mean mass. That analysis is by our own code. There is no spin–orbit coupling, dispersion term, vibrational entropy or narrowing of the gap by vibrations.", "lab_check": {"result": "This kind missed most of the marks that were set before it was compared with measurements. Only its levels passed. The figures are HSE06's, mostly for Si, Ge and GaN, and no gate oxide or silicon nitride was checked.", "levels": "Passed in HSE06 and DD-r²SCAN, and missed in the other two. 55 of 57 were found, and missed by 0.13 eV on average (10% of the gap), and by up to 0.67. DD-r²SCAN's missed by 0.13, HISS's by 0.18 and r²SCAN's by 0.28. Differences within a host missed by 0.14 eV, which is 90% of their mean size, though those over 0.2 eV had the right sign in 93% of pairs. The only three in oxides (Ga₂O₃ and ZnO) were all about 0.4 eV too shallow (34 to 71% of their depth). HSE06's gaps of GaN and AlN are 8% too narrow, and the other hybrids' 5 to 16% too wide. Oxides' gaps may be further off.", "relaxation_energies": "Missed. 20 were too large by 0.17 eV on average (53% of the measured mean), as an offset and not a factor, and the other hybrids' were larger still. In GaN about 0.07 eV of that comes from how the measured ones are defined. Changes within a host were good to 28%, and those over 0.1 eV had the right sign in 96% of pairs. Ten phonon energies were 37% too low, largely as they leave out the ions beyond the cell.", "light": "Missed. All 16 energies were too low, by 0.45 eV on average (17%; DD-r²SCAN's missed by 12% and HISS's by 11%) and by up to 1.3 in ZnO, though changes over 0.2 eV within a host all had the right sign. Ten widths in GaN were within 11% on average, but their order was unreliable.", "cross_sections": "Missed badly. 30 of 44 got a value. The 16 that release under three times their relaxation energy were off by a median factor of 10, and by up to 10⁵. The other 14 were off by a median factor of about 6,000, and by up to 10¹⁰ or more, nearly all too low, as were all 7 at attractive centres.", "barriers": "Missed. The cross-sections' own had a value for only 11, which missed by 0.02 eV on average, or as much as their size. Of the 16 classical barriers on the curves, 8 were under 0.1 eV, and the rest were 0.12 to 2.3 eV. So a high barrier or a small cross-section here doesn't show that the real capture is slow."}, "known_error": "A random sample, of 69 levels of 25 defects, was repeated in HSE06 in a cell about twice as large, at one k-point. In gaps over 2 eV the levels moved by 0.3% of the gap on average, the relaxation energies by 1.5% of their mean and the barriers by 5% of theirs. In narrower gaps those were 1.3%, 7% and 27%, the last mostly in a few cases. Cross-sections typically moved under twofold, but at worst by over 10⁵ (in Ge). By the later, fuller set of those repeats, about one in nine distances between the minima, and one in seven Huang–Rhys factors, moved by 10% or more. Searching 26 crossings in all coordinates changed their barriers by about 20% of their mean, and lowered 5 by over 0.1 eV. In a small cell, VASP's HSE06 repeated 172 sums of the two relaxation energies to 0.3% of their mean in the wider gaps, and to 0.5% in the narrower. In one more it ended in another electronic state, and was 55% higher. A barrier that rests on an extended curve is rough. Searching 61 defects again, with three times the random moves, found a lower state at 7 of their 183 stable charges (4%).", "definitions": "Q is the mass-weighted distance along the straight line from the higher charge's minimum (x = 0) to the lower's (x = 1). A charge's relaxation energy is its energy at the other's structure above its own minimum. Its phonon energy is from the cell's curvature along Q about that minimum, and its Huang–Rhys factor counts the phonons in its relaxation. A barrier on the curves is the least classical energy at which the two states meet, with the carrier at its band's edge. Tunnelling or a crossing off the line can make a real activation energy far lower, and a repulsive centre's field adds to it. Marcus's is (released − λ)²/4λ, for the mean relaxation energy λ, where the two are within twofold. A capture is inverted if it releases more than the final charge's relaxation energy. Light's energies are vertical ones, between the level and that band's edge. They're given where they lie in the gap and both charges keep the carrier on the defect, and don't show that it glows. A width is at half height, for a Gaussian. It takes one vibration along the line for all those in the cell, and so is narrower than they would give wherever soft and stiff ones both take part. A cross-section is for direct capture by many phonons alone, into one final structure, and is the coefficient over √(3kT/m), with the density-of-states mass. It leaves out capture through excited or hydrogen-like states, other vibrations, Auger capture and light, so a real one can be far larger. The carrier is taken to be in its band, though many oxides trap holes by themselves. A host's atom between the sites, with an empty site beside it, has sometimes just swung aside by about 1 Å, with its bonds whole. A small v is a vacancy.", "notes_with_values_in_HSE06_unless_they_name_another_method": ["Some of these results are doubtful; see the notes after them."], "band_gap_eV": {"HSE06": 3.14, "DD-r²SCAN": 3.5, "HISS": 3.68, "r²SCAN": 2.61}, "level_above_valence_band_eV": {"HSE06": 1.36, "DD-r²SCAN": 1.44, "HISS": 1.66, "r²SCAN": 0.92}, "distance_between_the_minima_u½Å": {"HSE06": 1.7, "DD-r²SCAN": 1.72, "HISS": 1.78, "r²SCAN": 1.65}, "longest_move_of_an_atom_Å": {"HSE06": 0.28, "DD-r²SCAN": 0.29, "HISS": 0.3, "r²SCAN": 0.27}, "part_of_each_relaxation_energy_from_ions_beyond_the_cell_eV": 0.09, "states": [{"charge": 3, "net_spin_μB": 0, "structure_in_HSE06": "One P lies on a 4-fold site of Si, with 3 C at 1.76 to 1.77 Å and 1 S at 2.14 Å. One S lies on a 4-fold site of C, with 1 P at 2.14 Å and 3 Si at 2.21 to 2.22 Å. Those two atoms are 2.14 Å apart.", "relaxation_energy_eV": {"HSE06": 0.9, "DD-r²SCAN": 0.94, "HISS": 1.04, "r²SCAN": 0.84}, "phonon_energy_meV": {"HSE06": 54, "DD-r²SCAN": 54, "HISS": 56, "r²SCAN": 53}, "Huang_Rhys_factor": {"HSE06": 16.0, "DD-r²SCAN": 16.0, "HISS": 18.0, "r²SCAN": 15.0}}, {"charge": 2, "net_spin_μB": 1, "structure_in_HSE06": "One P lies 0.56 Å from a 4-fold site of Si, with 3 C at 1.78 Å and 1 S at 2.40 Å. One S lies on a 4-fold site of C, with 3 Si at 2.16 to 2.17 Å and 1 P at 2.40 Å. Those two atoms are 2.40 Å apart.", "relaxation_energy_eV": {"HSE06": 0.64, "DD-r²SCAN": 0.7, "HISS": 0.76, "r²SCAN": 0.61}, "phonon_energy_meV": {"HSE06": 41, "DD-r²SCAN": 43, "HISS": 43, "r²SCAN": 42}, "Huang_Rhys_factor": {"HSE06": 14.0, "DD-r²SCAN": 15.0, "HISS": 16.0, "r²SCAN": 13.0}}], "electron_capture": {"reaction": "P_Si–S_C(+3) + e⁻ → P_Si–S_C(+2)", "centre": "attractive", "energy_released_eV": {"HSE06": 1.78, "DD-r²SCAN": 2.07, "HISS": 2.02, "r²SCAN": 1.69}, "barrier_rests_on_an_extended_curve_in": "HSE06, DD-r²SCAN, HISS and r²SCAN", "barrier_on_the_curves_eV": {"DD-r²SCAN": "1.2 to 2.0, by where the extension begins", "HISS": "0.7 to 1.7, by where the extension begins"}, "Marcus's_barrier_eV": {"HSE06": 0.33, "DD-r²SCAN": 0.47, "HISS": 0.34, "r²SCAN": 0.32}, "emitted_light_eV": {"HSE06": 1.14, "DD-r²SCAN": 1.36, "HISS": 1.26, "r²SCAN": 1.08}, "its_width_at_0_K_eV": {"HSE06": 0.39, "DD-r²SCAN": 0.41, "HISS": 0.42, "r²SCAN": 0.38}, "absorbed_light_that_frees_the_carrier_eV": {"HSE06": 2.68, "DD-r²SCAN": 3.01, "HISS": 3.06, "r²SCAN": 2.53}, "doubts_on_the_cross_section": "An attractive centre often captures much faster through its hydrogen-like states.", "direct_multiphonon_cross_section_at_300_K_cm²": {"HSE06": 4.2e-18, "r²SCAN": 9e-18}, "in_HSE06": {"coupling_eV_per_u½Å": 0.063, "coupling_taken_at": "P_Si–S_C(+2)", "Sommerfeld_factor_at_300_K": 28.0, "coefficient_at_300_K_cm³_per_s": 8.3e-11, "cross_section_cm²": {"150 K": 4.2e-18, "450 K": 7.5e-18}, "its_activation_energy_near_300_K_eV": 0.02}}, "hole_capture": {"reaction": "P_Si–S_C(+2) + h⁺ → P_Si–S_C(+3)", "centre": "repulsive", "energy_released_eV": {"HSE06": 1.36, "DD-r²SCAN": 1.44, "HISS": 1.66, "r²SCAN": 0.92}, "barrier_on_the_curves_eV": {"HSE06": 0.06, "DD-r²SCAN": 0.07, "HISS": 0.09, "r²SCAN": 0.0}, "Marcus's_barrier_eV": {"HSE06": 0.11, "DD-r²SCAN": 0.11, "HISS": 0.16, "r²SCAN": 0.01}, "emitted_light_eV": {"HSE06": 0.46, "DD-r²SCAN": 0.49, "HISS": 0.62, "r²SCAN": 0.08}, "absorbed_light_that_frees_the_carrier_eV": {"HSE06": 2.0, "DD-r²SCAN": 2.14, "HISS": 2.43, "r²SCAN": 1.53}, "doubts_on_the_cross_section": "With the coupling at P_Si–S_C(+2) instead, HSE06 gives 2e-21 cm². A point charge overstates the repulsion of so heavy or weakly screened a carrier.", "direct_multiphonon_cross_section_at_300_K_cm²": {"HSE06": 2.2e-20, "DD-r²SCAN": 1.8e-20, "HISS": 9.3e-21, "r²SCAN": 7.1e-20}, "its_range_among_the_hybrids_in_decades": 0.4, "in_HSE06": {"coupling_eV_per_u½Å": 0.021, "coupling_taken_at": "P_Si–S_C(+3)", "Sommerfeld_factor_at_300_K": 2.2e-05, "coefficient_at_300_K_cm³_per_s": 2e-13, "cross_section_cm²": {"150 K": 6.2e-22, "450 K": 1.3e-19}, "its_activation_energy_near_300_K_eV": 0.12}}, "agreement_between_methods": {"the_level_lies": {"in the gap's lower half": "HSE06, DD-r²SCAN, HISS and r²SCAN"}, "the_lower_barrier_on_the_curves_is": {"the hole's": "HSE06 and r²SCAN"}, "the_electron's_capture_is": {"inverted": "HSE06, DD-r²SCAN, HISS and r²SCAN"}, "the_hole's_capture_is": {"inverted": "HSE06, DD-r²SCAN, HISS and r²SCAN"}, "range_of_λ_among_the_hybrids_as_percent_of_its_mean": 16}, "atoms_in_HSE06": {"orbital_that_takes_the_carrier": "By Löwdin's projections at x = 0.5 and one k-point, which can make like atoms differ, it has 38% on P1 (mostly p) and 12% on S1 (mostly p), and 4% on the half of the atoms that is furthest from the defect.", "bonds_and_near_distances_that_change_most_Å_from_+3_to_+2": ["P1–S1 2.135 → 2.401", "Si3–S1 2.219 → 2.174", "Si1–S1 2.205 → 2.163", "Si2–S1 2.207 → 2.165", "Si5–C2 1.940 → 1.913", "C1–Si4 1.940 → 1.913"], "columns": "atom | place at x = 0, in Å from the defect's middle | move to x = 1, in Å | moments at x = 0 and 1, in μB | Bader charges likewise", "nearest_atoms": ["P1 | 0.00 1.01 0.36 | 0.00 0.27 0.10 | 0.00 0.34 | 2.54 2.00", "S1 | 0.00 -1.01 -0.36 | 0.00 0.01 0.01 | 0.00 0.07 | -1.41 -1.46", "C1 | 1.49 1.64 -0.34 | 0.04 0.02 -0.02 | 0.00 0.04 | -2.59 -2.60", "C2 | -1.49 1.64 -0.33 | -0.04 0.02 -0.02 | 0.00 0.04 | -2.60 -2.60", "C3 | 0.00 0.78 2.11 | 0.00 -0.01 0.05 | 0.00 0.04 | -2.59 -2.61", "Si1 | 1.79 -2.06 0.37 | -0.04 0.01 -0.02 | 0.00 0.01 | 2.85 2.86", "Si2 | -1.80 -2.06 0.37 | 0.04 0.01 -0.02 | 0.00 0.01 | 2.85 2.86", "Si3 | 0.00 -1.03 -2.58 | 0.00 -0.01 0.05 | 0.00 0.01 | 2.84 2.85", "Si4 | 3.10 0.74 0.29 | -0.01 0.00 -0.01 | 0.00 0.01 | 2.86 2.87", "Si5 | -3.10 0.74 0.29 | 0.01 -0.01 -0.01 | 0.00 0.01 | 2.86 2.87"]}, "curves_in_HSE06": {"columns": "x | Q in u½Å | the cell's energy in eV above its own minimum, of P_Si–S_C(+3) | of P_Si–S_C(+2). Brackets mark a point that the curve leaves out, as one charge's electrons are changing their state there or before it, and a dash one that wasn't obtained.", "points": ["-1.38 | -2.35 | 2.642 | –", "-1.06 | -1.81 | 1.433 | –", "-0.73 | -1.25 | 0.630 | (1.591)", "-0.39 | -0.66 | 0.165 | (1.057)", "0.00 | 0.00 | 0.000 | 0.553", "0.25 | 0.43 | 0.059 | 0.313", "0.50 | 0.85 | 0.224 | 0.141", "0.75 | 1.28 | 0.480 | 0.036", "1.00 | 1.70 | 0.813 | 0.000", "1.50 | 2.55 | 1.663 | 0.154", "1.97 | 3.35 | 2.664 | 0.620", "2.43 | 4.14 | 3.801 | 1.411", "2.90 | 4.95 | (5.094) | 2.602"]}, "host_crystal": {"primitive_cell_Å": ["3.0779 0.0000 0.0000", "-1.5390 2.6655 0.0000", "0.0000 0.0000 10.0772"], "supercell_matrix": [[0, 4, 0], [2, -1, -1], [-5, -2, 0]], "nearest_image_Å": 12.3, "means_over_directions_in_r²SCAN": {"optical_permittivity": 6.64, "static_permittivity": 10.0, "mean_longitudinal_optical_phonon_meV": 121}, "masses_of_one_band_and_valley_in_HSE06": {"electron": {"density_of_states": 0.35, "harmonic_mean": 0.34}, "hole": {"density_of_states": 1.6, "harmonic_mean": 0.68}}}, "notes_on_the_results": {"notes_with_values_in_HSE06_unless_they_name_another_method": ["In the search for starts this pair at +3 and +2 lay above its separated parts at every Fermi level, so there it isn't bound, and would last only while they can't move.", "In HISS the range of the electron's barrier includes an extension from a point at which two orbitals seem to mix, which tends to be too high."]}, "run_times": ["HSE06 relaxation and search for lower electronic states in our DFT code, 3 runs (160 atoms): 23 to 28 s each on one H100.", "HSE06 in our DFT code: both charges' relaxations, the points of both curves, and the searches for lower electronic states (160 atoms): 150 s on one H100.", "HSE06 relaxation of the perfect supercell, and band edges in the primitive cell, in our DFT code (160 atoms): 12 s on one H200.", "HSE06 electron–phonon couplings with the band edges in our DFT code (160 atoms): 110 s on one H100.", "DD-r²SCAN in our DFT code: both charges' relaxations, the points of both curves, and the searches for lower electronic states (160 atoms): 214 s on one H100.", "DD-r²SCAN relaxation of the perfect supercell, and band edges in the primitive cell, in our DFT code (160 atoms): 15 s on one H100.", "HISS in our DFT code: both charges' relaxations, the points of both curves, and the searches for lower electronic states (160 atoms): 193 s on one H100.", "HISS relaxation of the perfect supercell, and band edges in the primitive cell, in our DFT code (160 atoms): 33 s on one H200.", "r²SCAN in our DFT code: both charges' relaxations, the points of both curves, and the searches for lower electronic states (160 atoms): 879 s on 32 vCPUs (AMD EPYC 9755).", "r²SCAN relaxation of the perfect supercell, and band edges in the primitive cell, in our DFT code (160 atoms): 17 s on 32 vCPUs (AMD EPYC)."]}